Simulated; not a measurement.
{"formula": "C28H34N8O4Se2", "space_group": "P-1", "property": "electric field gradients and quadrupole couplings", "method": {"name": "r²SCAN+rVV10", "program": "dft", "known_error": "In our tests on 74 crystals, 83 quadrupole couplings of various elements lay typically 10% from the measured ones, and within 25% four times in five, though small ones can be far off."}, "notes": ["The gradients are for atoms at rest. Vzz is the tensor's principal value of largest size. A coupling is the size of eQVzz/h, for the isotope's tabulated quadrupole moment Q (Stone, IAEA, INDC(NDS)-0833, 2021). A site's number counts its element's sites in the structure's order.", "Our tests had no ²H, and no ¹⁴N in a molecule. Where water or a CH₃, NH₃ or NH₄ group turns, a measured coupling is an average, and can be far smaller.", "The remaining notes are on the crystal's structure and ground state.", "In a crystal of molecules, the gap in r²SCAN+rVV10 was typically 35 to 45% narrower than by G₀W₀ in our tests."], "caution": "Some of these results are doubtful; see the notes after them.", "values": {"sites": {"C1": {"Vzz_1e21_V_per_m2": 0.65, "asymmetry": 0.07}, "C2": {"Vzz_1e21_V_per_m2": 0.67, "asymmetry": 0.58}, "C3": {"Vzz_1e21_V_per_m2": 0.56, "asymmetry": 0.73}, "C4": {"Vzz_1e21_V_per_m2": 3.79, "asymmetry": 0.69}, "C5": {"Vzz_1e21_V_per_m2": -3.26, "asymmetry": 0.76}, "C6": {"Vzz_1e21_V_per_m2": -2.74, "asymmetry": 0.27}, "C7": {"Vzz_1e21_V_per_m2": 1.7, "asymmetry": 0.59}, "C8": {"Vzz_1e21_V_per_m2": 1.4, "asymmetry": 0.87}, "C9": {"Vzz_1e21_V_per_m2": 0.64, "asymmetry": 0.92}, "C10": {"Vzz_1e21_V_per_m2": 3.37, "asymmetry": 0.94}, "C11": {"Vzz_1e21_V_per_m2": -3.54, "asymmetry": 0.47}, "C12": {"Vzz_1e21_V_per_m2": 0.66, "asymmetry": 0.16}, "C13": {"Vzz_1e21_V_per_m2": 0.61, "asymmetry": 0.5}, "C14": {"Vzz_1e21_V_per_m2": -1.96, "asymmetry": 0.28}, "H1": {"Vzz_1e21_V_per_m2": 2.75, "asymmetry": 0.04, "isotope": "2H", "quadrupole_coupling_size_MHz": 0.19, "highest_NQR_line_MHz": 0.144}, "H2": {"Vzz_1e21_V_per_m2": 2.71, "asymmetry": 0.03, "isotope": "2H", "quadrupole_coupling_size_MHz": 0.187, "highest_NQR_line_MHz": 0.142}, "H3": {"Vzz_1e21_V_per_m2": 2.79, "asymmetry": 0.03, "isotope": "2H", "quadrupole_coupling_size_MHz": 0.193, "highest_NQR_line_MHz": 0.146}, "H4": {"Vzz_1e21_V_per_m2": 2.7, "asymmetry": 0.03, "isotope": "2H", "quadrupole_coupling_size_MHz": 0.187, "highest_NQR_line_MHz": 0.141}, "H5": {"Vzz_1e21_V_per_m2": 2.7, "asymmetry": 0.08, "isotope": "2H", "quadrupole_coupling_size_MHz": 0.187, "highest_NQR_line_MHz": 0.144}, "H6": {"Vzz_1e21_V_per_m2": 2.68, "asymmetry": 0.03, "isotope": "2H", "quadrupole_coupling_size_MHz": 0.185, "highest_NQR_line_MHz": 0.14}, "H7": {"Vzz_1e21_V_per_m2": 2.74, "asymmetry": 0.03, "isotope": "2H", "quadrupole_coupling_size_MHz": 0.189, "highest_NQR_line_MHz": 0.143}, "H8": {"Vzz_1e21_V_per_m2": 2.75, "asymmetry": 0.03, "isotope": "2H", "quadrupole_coupling_size_MHz": 0.19, "highest_NQR_line_MHz": 0.144}, "H9": {"Vzz_1e21_V_per_m2": 2.67, "asymmetry": 0.04, "isotope": "2H", "quadrupole_coupling_size_MHz": 0.185, "highest_NQR_line_MHz": 0.14}, "H10": {"Vzz_1e21_V_per_m2": 2.76, "asymmetry": 0.02, "isotope": "2H", "quadrupole_coupling_size_MHz": 0.191, "highest_NQR_line_MHz": 0.144}, "H11": {"Vzz_1e21_V_per_m2": 2.87, "asymmetry": 0.13, "isotope": "2H", "quadrupole_coupling_size_MHz": 0.199, "highest_NQR_line_MHz": 0.155}, "H12": {"Vzz_1e21_V_per_m2": 2.8, "asymmetry": 0.02, "isotope": "2H", "quadrupole_coupling_size_MHz": 0.193, "highest_NQR_line_MHz": 0.146}, "H13": {"Vzz_1e21_V_per_m2": 2.75, "asymmetry": 0.09, "isotope": "2H", "quadrupole_coupling_size_MHz": 0.19, "highest_NQR_line_MHz": 0.147}, "H14": {"Vzz_1e21_V_per_m2": 2.75, "asymmetry": 0.03, "isotope": "2H", "quadrupole_coupling_size_MHz": 0.19, "highest_NQR_line_MHz": 0.144}, "H15": {"Vzz_1e21_V_per_m2": 2.87, "asymmetry": 0.02, "isotope": "2H", "quadrupole_coupling_size_MHz": 0.198, "highest_NQR_line_MHz": 0.15}, "H16": {"Vzz_1e21_V_per_m2": 2.83, "asymmetry": 0.03, "isotope": "2H", "quadrupole_coupling_size_MHz": 0.195, "highest_NQR_line_MHz": 0.148}, "H17": {"Vzz_1e21_V_per_m2": 2.68, "asymmetry": 0.04, "isotope": "2H", "quadrupole_coupling_size_MHz": 0.185, "highest_NQR_line_MHz": 0.141}, "O1": {"Vzz_1e21_V_per_m2": -14.1, "asymmetry": 0.35, "isotope": "17O", "quadrupole_coupling_size_MHz": 8.74, "highest_NQR_line_MHz": 2.56}, "O2": {"Vzz_1e21_V_per_m2": -13.6, "asymmetry": 0.48, "isotope": "17O", "quadrupole_coupling_size_MHz": 8.41, "highest_NQR_line_MHz": 2.42}, "N1": {"Vzz_1e21_V_per_m2": -7.82, "asymmetry": 0.26, "Vzz_axis": "at 61° to its shortest bond (to C)", "isotope": "14N", "quadrupole_coupling_size_MHz": 3.86, "highest_NQR_line_MHz": 3.15}, "N2": {"Vzz_1e21_V_per_m2": -4.78, "asymmetry": 0.78, "Vzz_axis": "at 88° to the line to its nearest atom, an H", "isotope": "14N", "quadrupole_coupling_size_MHz": 2.36, "highest_NQR_line_MHz": 2.23}, "N3": {"Vzz_1e21_V_per_m2": -6.55, "asymmetry": 0.21, "Vzz_axis": "at 89° to its shortest bond (to C)", "isotope": "14N", "quadrupole_coupling_size_MHz": 3.24, "highest_NQR_line_MHz": 2.6}, "N4": {"Vzz_1e21_V_per_m2": -6.27, "asymmetry": 0.53, "Vzz_axis": "at 59° to its shortest bond (to C)", "isotope": "14N", "quadrupole_coupling_size_MHz": 3.1, "highest_NQR_line_MHz": 2.74}, "Se": {"Vzz_1e21_V_per_m2": -53.2, "asymmetry": 0.57}}}, "structure": {"cell": {"a": 4.913, "b": 12.224, "c": 11.55, "alpha": 84.8, "beta": 77.91, "gamma": 85.82}, "sites": [["C", "2i", 0.0227, 0.1762, 0.1299], ["C", "2i", 0.0505, 0.7791, 0.9877], ["C", "2i", 0.1011, 0.3232, 0.9586], ["C", "2i", 0.1282, 0.9228, 0.8128], ["C", "2i", 0.1981, 0.6511, 0.3866], ["C", "2i", 0.2071, 0.0447, 0.6456], ["C", "2i", 0.272, 0.6218, 0.4992], ["C", "2i", 0.2975, 0.9754, 0.8668], ["C", "2i", 0.3926, 0.5696, 0.7387], ["C", "2i", 0.4506, 0.6833, 0.5385], ["C", "2i", 0.4354, 0.0693, 0.8103], ["C", "2i", 0.4586, 0.3412, 0.346], ["C", "2i", 0.4806, 0.4509, 0.1516], ["C", "2i", 0.5033, 0.7996, 0.3695], ["H", "2i", -0.0032, 0.1569, 0.9499], ["H", "2i", 0.0165, 0.7609, 0.8057], ["H", "2i", 0.0466, 0.3903, 0.0173], ["H", "2i", 0.0499, 0.3519, 0.8729], ["H", "2i", 0.1826, 0.5498, 0.551], ["H", "2i", 0.2471, 0.1542, 0.1179], ["H", "2i", 0.1699, 0.5933, 0.7635], ["H", "2i", 0.276, 0.7614, 0.9752], ["H", "2i", 0.2337, 0.3629, 0.3666], ["H", "2i", 0.2667, 0.4856, 0.1753], ["H", "2i", 0.3, 0.771, 0.2413], ["H", "2i", 0.3268, 0.3065, 0.9443], ["H", "2i", 0.3322, 0.949, 0.9549], ["H", "2i", 0.4035, 0.4935, 0.6946], ["H", "2i", 0.4021, 0.4919, 0.9145], ["H", "2i", 0.476, 0.3745, 0.1101], ["H", "2i", 0.4774, 0.2636, 0.3029], ["O", "2i", 0.0336, 0.6058, 0.3422], ["O", "2i", 0.4068, 0.881, 0.145], ["N", "2i", 0.0882, 0.958, 0.7021], ["N", "2i", 0.3354, 0.7418, 0.3233], ["N", "2i", 0.3774, 0.106, 0.6956], ["N", "2i", 0.4366, 0.2261, 0.5273], ["Se", "2i", 0.1385, 0.0822, 0.4896]], "relaxed_in": "r²SCAN+rVV10", "starting_structure": "a measured one from the Crystallography Open Database"}, "ground_state": {"method": "r²SCAN+rVV10", "program": "dft", "energy_above_hull_meV_per_atom": 168, "magnetic_order": "none"}, "notes_on_the_results": {"notes": ["By Löwdin's projections, N1's p orbital along the axis of Vzz holds 1.58 electrons, and the two across it 1.19 each on average; N3's p orbital along the axis of Vzz holds 1.51 electrons, and the two across it 1.20 each on average; N4's p orbital along the axis of Vzz holds 1.53 electrons, and the two across it 1.22 each on average. These counts move charge from anions to cations, so they compare only between sites with like neighbours, and to about 0.03 electron. In our tests such counts followed large changes of a gradient, but not always those of about 10%.", "Where the asymmetry is near 1, Vzz's sign and axis say little."]}, "run_times": {"this_property": ["r²SCAN+rVV10 single point with electric field gradients (76 atoms, 72 k-points): 34 s on 16 vCPUs (Intel Xeon).", "r²SCAN+rVV10 single point (76 atoms, 72 k-points): 2.5 min on 16 vCPUs (Intel Xeon).", "Together these used 49 vCPU-minutes."]}}